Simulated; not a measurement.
{"formula": "C21H15N3O", "space_group": "P-1", "property": "electric field gradients and quadrupole couplings", "method": {"name": "r²SCAN+rVV10", "program": "dft", "known_error": "In our tests on 74 crystals, 83 quadrupole couplings of various elements lay typically 10% from the measured ones, and within 25% four times in five, though small ones can be far off."}, "notes": ["The gradients are for atoms at rest. Vzz is the tensor's principal value of largest size. A coupling is the size of eQVzz/h, for the isotope's tabulated quadrupole moment Q (Stone, IAEA, INDC(NDS)-0833, 2021). A site's number counts its element's sites in the structure's order.", "Our tests had no ²H, and no ¹⁴N in a molecule. Where water or a CH₃, NH₃ or NH₄ group turns, a measured coupling is an average, and can be far smaller.", "The remaining notes are on the crystal's structure and ground state.", "In a crystal of molecules, the gap in r²SCAN+rVV10 was typically 35 to 45% narrower than by G₀W₀ in our tests."], "caution": "Some of these results are doubtful; see the notes after them.", "structure": {"cell": {"a": 5.912, "b": 10.843, "c": 12.153, "alpha": 78.02, "beta": 78.02, "gamma": 86.17}, "sites": [["C", "2i", 0.0125, 0.157, 0.2922], ["C", "2i", 0.0482, 0.323, 0.7474], ["C", "2i", 0.0517, 0.6812, 0.1328], ["C", "2i", 0.0605, 0.2186, 0.0544], ["C", "2i", 0.1309, 0.848, 0.8786], ["C", "2i", 0.1441, 0.1594, 0.463], ["C", "2i", 0.155, 0.8788, 0.7604], ["C", "2i", 0.2038, 0.224, 0.2255], ["C", "2i", 0.227, 0.2542, 0.1068], ["C", "2i", 0.251, 0.5517, 0.2997], ["C", "2i", 0.2576, 0.2473, 0.7437], ["C", "2i", 0.2784, 0.2029, 0.859], ["C", "2i", 0.321, 0.5664, 0.767], ["C", "2i", 0.3503, 0.5589, 0.1803], ["C", "2i", 0.3694, 0.4817, 0.3831], ["C", "2i", 0.3715, 0.9068, 0.2017], ["C", "2i", 0.391, 0.865, 0.3164], ["C", "2i", 0.4258, 0.2138, 0.6557], ["C", "2i", 0.42, 0.5756, 0.6497], ["C", "2i", 0.4344, 0.502, 0.8502], ["C", "2i", 0.4645, 0.1274, 0.8873], ["H", "2i", 0.0927, 0.119, 0.5537], ["H", "2i", 0.1468, 0.2621, 0.4503], ["H", "2i", 0.1535, 0.6105, 0.792], ["H", "2i", 0.2601, 0.8763, 0.9192], ["H", "2i", 0.2242, 0.966, 0.1817], ["H", "2i", 0.302, 0.9317, 0.708], ["H", "2i", 0.2612, 0.8931, 0.3842], ["H", "2i", 0.2876, 0.4756, 0.4726], ["H", "2i", 0.3165, 0.1222, 0.4308], ["H", "2i", 0.3349, 0.254, 0.2638], ["H", "2i", 0.3774, 0.3049, 0.0552], ["H", "2i", 0.3271, 0.6274, 0.5856], ["H", "2i", 0.3601, 0.4981, 0.9401], ["H", "2i", 0.4139, 0.2496, 0.567], ["H", "2i", 0.4814, 0.0977, 0.9759], ["O", "2i", 0.0236, 0.8779, 0.5918], ["N", "2i", 0.0481, 0.6123, 0.3352], ["N", "2i", 0.091, 0.246, 0.9329], ["N", "2i", 0.2448, 0.6244, 0.0952]], "relaxed_in": "r²SCAN+rVV10", "starting_structure": "a measured one from the Crystallography Open Database"}, "values": {"sites": {"C1": {"Vzz_1e21_V_per_m2": -3.5, "asymmetry": 0.11}, "C2": {"Vzz_1e21_V_per_m2": 2.13, "asymmetry": 0.33}, "C3": {"Vzz_1e21_V_per_m2": -2.27, "asymmetry": 0.56}, "C4": {"Vzz_1e21_V_per_m2": -2.59, "asymmetry": 0.69}, "C5": {"Vzz_1e21_V_per_m2": 2.87, "asymmetry": 0.14}, "C6": {"Vzz_1e21_V_per_m2": 4.53, "asymmetry": 0.13}, "C7": {"Vzz_1e21_V_per_m2": 2.12, "asymmetry": 0.23}, "C8": {"Vzz_1e21_V_per_m2": 2.07, "asymmetry": 0.23}, "C9": {"Vzz_1e21_V_per_m2": 3.0, "asymmetry": 0.09}, "C10": {"Vzz_1e21_V_per_m2": -2.1, "asymmetry": 0.99}, "C11": {"Vzz_1e21_V_per_m2": 1.67, "asymmetry": 0.37}, "C12": {"Vzz_1e21_V_per_m2": -3.07, "asymmetry": 0.17}, "C13": {"Vzz_1e21_V_per_m2": 3.24, "asymmetry": 0.14}, "C14": {"Vzz_1e21_V_per_m2": -2.36, "asymmetry": 0.95}, "C15": {"Vzz_1e21_V_per_m2": 2.97, "asymmetry": 0.28}, "C16": {"Vzz_1e21_V_per_m2": 3.12, "asymmetry": 0.04}, "C17": {"Vzz_1e21_V_per_m2": 2.43, "asymmetry": 0.06}, "C18": {"Vzz_1e21_V_per_m2": 2.95, "asymmetry": 0.16}, "C19": {"Vzz_1e21_V_per_m2": 2.82, "asymmetry": 0.18}, "C20": {"Vzz_1e21_V_per_m2": 2.79, "asymmetry": 0.29}, "C21": {"Vzz_1e21_V_per_m2": 2.01, "asymmetry": 0.27}, "H1": {"Vzz_1e21_V_per_m2": 2.81, "asymmetry": 0.1, "isotope": "2H", "quadrupole_coupling_size_MHz": 0.194, "highest_NQR_line_MHz": 0.151}, "H2": {"Vzz_1e21_V_per_m2": 2.65, "asymmetry": 0.1, "isotope": "2H", "quadrupole_coupling_size_MHz": 0.183, "highest_NQR_line_MHz": 0.142}, "H3": {"Vzz_1e21_V_per_m2": 2.86, "asymmetry": 0.05, "isotope": "2H", "quadrupole_coupling_size_MHz": 0.198, "highest_NQR_line_MHz": 0.151}, "H4": {"Vzz_1e21_V_per_m2": 2.92, "asymmetry": 0.06, "isotope": "2H", "quadrupole_coupling_size_MHz": 0.202, "highest_NQR_line_MHz": 0.154}, "H5": {"Vzz_1e21_V_per_m2": 2.84, "asymmetry": 0.06, "isotope": "2H", "quadrupole_coupling_size_MHz": 0.196, "highest_NQR_line_MHz": 0.15}, "H6": {"Vzz_1e21_V_per_m2": 2.87, "asymmetry": 0.07, "isotope": "2H", "quadrupole_coupling_size_MHz": 0.199, "highest_NQR_line_MHz": 0.152}, "H7": {"Vzz_1e21_V_per_m2": 2.92, "asymmetry": 0.07, "isotope": "2H", "quadrupole_coupling_size_MHz": 0.202, "highest_NQR_line_MHz": 0.155}, "H8": {"Vzz_1e21_V_per_m2": 2.79, "asymmetry": 0.05, "isotope": "2H", "quadrupole_coupling_size_MHz": 0.193, "highest_NQR_line_MHz": 0.147}, "H9": {"Vzz_1e21_V_per_m2": 2.68, "asymmetry": 0.09, "isotope": "2H", "quadrupole_coupling_size_MHz": 0.185, "highest_NQR_line_MHz": 0.143}, "H10": {"Vzz_1e21_V_per_m2": 2.88, "asymmetry": 0.08, "isotope": "2H", "quadrupole_coupling_size_MHz": 0.199, "highest_NQR_line_MHz": 0.153}, "H11": {"Vzz_1e21_V_per_m2": 2.75, "asymmetry": 0.06, "isotope": "2H", "quadrupole_coupling_size_MHz": 0.19, "highest_NQR_line_MHz": 0.145}, "H12": {"Vzz_1e21_V_per_m2": 2.87, "asymmetry": 0.06, "isotope": "2H", "quadrupole_coupling_size_MHz": 0.198, "highest_NQR_line_MHz": 0.152}, "H13": {"Vzz_1e21_V_per_m2": 2.82, "asymmetry": 0.07, "isotope": "2H", "quadrupole_coupling_size_MHz": 0.195, "highest_NQR_line_MHz": 0.15}, "H14": {"Vzz_1e21_V_per_m2": 2.92, "asymmetry": 0.04, "isotope": "2H", "quadrupole_coupling_size_MHz": 0.202, "highest_NQR_line_MHz": 0.153}, "H15": {"Vzz_1e21_V_per_m2": 2.93, "asymmetry": 0.07, "isotope": "2H", "quadrupole_coupling_size_MHz": 0.202, "highest_NQR_line_MHz": 0.155}, "O": {"Vzz_1e21_V_per_m2": 17.2, "asymmetry": 0.71, "isotope": "17O", "quadrupole_coupling_size_MHz": 10.6, "highest_NQR_line_MHz": 2.95}, "N1": {"Vzz_1e21_V_per_m2": -9.62, "asymmetry": 0.34, "Vzz_axis": "at 54° to its shortest bond (to C)", "isotope": "14N", "quadrupole_coupling_size_MHz": 4.75, "highest_NQR_line_MHz": 3.96}, "N2": {"Vzz_1e21_V_per_m2": -8.61, "asymmetry": 0.07, "Vzz_axis": "at 90° to its shortest bond (to C)", "isotope": "14N", "quadrupole_coupling_size_MHz": 4.26, "highest_NQR_line_MHz": 3.27}, "N3": {"Vzz_1e21_V_per_m2": -8.63, "asymmetry": 0.09, "Vzz_axis": "at 54° to its shortest bond (to C)", "isotope": "14N", "quadrupole_coupling_size_MHz": 4.26, "highest_NQR_line_MHz": 3.29}}}, "ground_state": {"method": "r²SCAN+rVV10", "program": "dft", "energy_above_hull_meV_per_atom": 205, "magnetic_order": "none"}, "notes_on_the_results": {"notes": ["By Löwdin's projections, N1's p orbital along the axis of Vzz holds 1.61 electrons, and the two across it 1.13 each on average; N2's p orbital along the axis of Vzz holds 1.57 electrons, and the two across it 1.18 each on average; N3's p orbital along the axis of Vzz holds 1.60 electrons, and the two across it 1.16 each on average. These counts move charge from anions to cations, so they compare only between sites with like neighbours, and to about 0.03 electron. In our tests such counts followed large changes of a gradient, but not always those of about 10%.", "Where the asymmetry is near 1, Vzz's sign and axis say little."]}, "run_times": {"this_property": ["r²SCAN+rVV10 single point with electric field gradients (80 atoms, 63 k-points): 41 s on 16 vCPUs (Intel Xeon).", "r²SCAN+rVV10 single point (80 atoms, 63 k-points): 85 s on 16 vCPUs (Intel Xeon).", "Together these used 34 vCPU-minutes."]}}